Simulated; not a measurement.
{"formula": "CdZn3O4", "space_group": "P3m1", "property": "spin–orbit splittings at the band edges", "method": {"name": "r²SCAN with spin–orbit coupling", "program": "dft", "known_error": "In our tests on 11 semiconductors with no atom heavier than tellurium, r²SCAN's split-off energies were typically 5% under the measured ones (in Carrier and Wei, arXiv:cond-mat/0403409), while its gaps are usually too narrow, and its spin splittings have had only one test against measurement (Sakano et al., arXiv:1205.3005)."}, "notes": ["The bands, and so the gap, were made self-consistent with spin–orbit coupling, with no atom moved.", "The remaining notes are on the crystal's structure and ground state.", "The gap of an oxide of Zn, Cd, In or tetravalent Sn in r²SCAN is often half the real one."], "caution": "The crystal's structure or ground state is in some doubt; see the notes after the results.", "values": {"r²SCAN_gap_without_the_coupling_eV": 0.59, "r²SCAN_gap_with_the_coupling_eV": 0.58, "valence_top_at": "Γ", "conduction_bottom_at": "Γ", "valence_spin_splitting_meV": 0, "valence_spin_splitting_coefficient_α_eV_Å": "under 0.05", "conduction_spin_splitting_meV": 0, "conduction_spin_splitting_coefficient_α_eV_Å": "under 0.05"}, "measured": ["Measured on Zn3CdO4 (alloy, P63mc): band gap 2.46 eV (film, near-band-edge luminescence)."], "structure": {"cell": {"a": 3.299, "c": 10.877}, "sites": [["Cd", "1a", 0, 0, 0], ["Zn", "1a", 0, 0, 0.4951], ["Zn", "1b", "1/3", "2/3", 0.2587], ["Zn", "1b", "1/3", "2/3", 0.7311], ["O", "1a", 0, 0, 0.2029], ["O", "1a", 0, 0, 0.6755], ["O", "1b", "1/3", "2/3", 0.4393], ["O", "1b", "1/3", "2/3", 0.9098]], "relaxed_in": "r²SCAN", "starting_structure": "a calculated one from the Materials Project"}, "ground_state": {"method": "r²SCAN", "program": "dft", "energy_above_hull_meV_per_atom": 56, "magnetic_order": "none"}, "notes_on_the_results": {"notes": ["Without the coupling, neither edge is a threefold level that lies clear of the other bands, so no split-off energy is given.", "Spins at the valence edge: the band's two branches lie within 1 meV of each other. Near Γ they have no splitting that is linear in k, or one with a coefficient under 0.05 eV Å.", "Spins at the conduction edge: the band's two branches lie within 1 meV of each other. Near Γ they have no splitting that is linear in k, or one with a coefficient under 0.05 eV Å.", "The remaining notes are on the crystal's structure and ground state.", "Another structure of this formula, one from Alexandria in space group Pmn2_1, lies 31 meV per atom below the crystal."]}, "run_times": {"this_property": ["r²SCAN+SOC single point with band energies (8 atoms, 192 k-points, with a search for the band edges over many further k-points): 8 s on 16 vCPUs (AMD EPYC)."]}}